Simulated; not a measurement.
{"property": "binding energies and charge levels of a defect pair", "host": "4H-SiC", "formula": "SiC", "space_group": "P6_3mc", "defect": "Be on a site of Si next to P on a site of Si", "symbol": "Be_Si–P_Si", "method": "The defects' values and the gaps are calculated by DFT, and not measured. The main ones are the hybrid HSE06's, with r²SCAN's beside them where those were obtained. The program is the DFT code, a plane-wave PAW code, at 420 eV, with one mean-value k-point in each supercell. In every functional the cell is held at r²SCAN's lattice, and the host's sites and the distances between them are r²SCAN's. At each charge r²SCAN relaxed many starts in the small cell (sites, bonds made or broken, spins and random moves), and the best of those in the main cell. HSE06 then relaxed the best few at the charges that might be stable, with further starts where a carrier might settle on one atom. In the main cell the lowest states' energies add r²SCAN's change from that k-point to a 2×2×2 mesh. Charged cells have Kumagai and Oba's correction (Phys. Rev. B 89, 195205), by our own code, with the static permittivity. Band edges are the perfect crystal's in the same functional, a hybrid's from a coarse mesh plus r²SCAN's change to a fine one, and they aren't shifted to the measured gap. As a check of the size, r²SCAN's lowest structures were relaxed again in the large cell. There is no spin–orbit coupling, dispersion term or vibrational energy. Each run's spin is collinear and fixed. Open shells with no net spin were tried only on dangling bonds in a covalent crystal, or where some moments had turned over by themselves. Holes on separate anions were mostly tried only with parallel spins, so their net spin is undecided.", "known_error": "Against 60 measured levels of pairs, most of them in Si and none a deep one in an oxide, this method's HSE06 missed by 0.09 eV on average and by at most 0.42, so close levels or spins may be in the wrong order, and 14 of the 60 came out metastable or at or beyond a band's edge. Against 18 measured binding energies HSE06 missed by 0.21 eV on average and by at most 0.74, nearly always binding too strongly. Other functionals' values weren't checked against measurements. Levels in wide-gap oxides and nitrides are probably less sure, since they move with the share of exact exchange. The large cell moved about 95% of r²SCAN's levels and bindings by 0.09 eV or less, though it tends to move a layered host's further. Searching 61 defects again, with three times the random moves, found a lower state in HSE06 for 5 of them, by 0.2 to 0.5 eV, and at 7 of 183 stable charges.", "definitions": "The two parts are nearest neighbours of their kinds of site, and an interstitial lies beside its partner or on an atom beside it. A binding energy is the separate parts' energy less the pair's, so it's positive where they attract. At a fixed charge the parts share it in the cheapest way that their counted states allow, which may leave a hole (h⁺) or an electron (e⁻) to the crystal. At a given Fermi level each has its own stable charge, and electrons come and go at that level. A neutral defect is the lowest of its neutral state and its charged ones with their carriers given to the crystal, at the band's edge or self-trapped. Each charge has the lowest sites, shape and spin that were found for it, so a level may join states on unlike sites. Levels are thermodynamic. Stable charges, structures and unlabelled values are HSE06's. A level at or just beyond an edge is of a localised state, and may lie inside the real gap, above all where HSE06's is too narrow. Another functional's values are for the same charges, from its own valence band, and may lie outside its own gap. They're left out where no such state was obtained in it, or its lowest isn't counted. A state isn't counted if a carrier has over 30% of its weight spread on the far half of the atoms, so shallow, hydrogen-like levels are missing, and such a donor or acceptor shows as charged across the gap. Nor is one in which the host breaks down at an extreme charge, by joining its anions with more holes than the parts bring or by further atoms leaving their sites, though most that have a milder charge's shape do count, as do most pairs with v_O at +2. Such states weren't searched in full. A state's energy is its cell's less the perfect cell's, with its electrons exchanged at the valence band's top and no reservoir for its atoms. Its nearest atoms are in Å from its middle. An atom's moment is the spin in its share of the cell, which can be a neighbour's dangling bond's. A small v is a vacancy.", "notes_with_values_in_HSE06_unless_they_name_another_method": ["Some of these results are doubtful; see the notes after them."], "band_gap_eV": {"HSE06": 3.14, "r2SCAN": 2.6}, "binding_energies": {"at_fixed_charge": [{"reaction": "Be_Si(-1) + P_Si(+1) → Be_Si–P_Si(0)", "binding_eV": {"HSE06": 0.58, "r2SCAN": 0.58, "r2SCAN_in_the_large_cell": 0.58}}, {"reaction": "Be_Si(-2) + P_Si(+1) → Be_Si–P_Si(-1)", "binding_eV": {"HSE06": 1.0, "r2SCAN": 0.99, "r2SCAN_in_the_large_cell": 0.97}}], "by_fermi_level_in_HSE06": [{"fermi_level": "the valence band's top", "reaction": "Be_Si(0) + P_Si(+1) + e⁻ → Be_Si–P_Si(0)", "binding_eV": {"HSE06": 0.23}}, {"fermi_level": "mid-gap", "reaction": "Be_Si(-2) + P_Si(+1) → Be_Si–P_Si(-1)", "binding_eV": {"HSE06": 1.0}}, {"fermi_level": "the conduction band's bottom", "reaction": "Be_Si(-2) + P_Si(+1) → Be_Si–P_Si(-1)", "binding_eV": {"HSE06": 1.0}}], "between_neutral_defects_in_HSE06": {"binding_eV": {"HSE06": 3.37}, "with_their_carriers_in_the_crystal": ["P_Si(+1)"]}, "further_apart_in_r2SCAN": {"charge": -1, "about": "Some pairings beyond nearest neighbours, on the nearest pair's kinds of site, each relaxed once at its spin, with no search. A negative energy means that it's bound more strongly.", "pairings": [{"sites_apart_Å": 4.36, "energy_above_the_nearest_pair_eV": {"r2SCAN": 0.29}}, {"sites_apart_Å": 4.36, "energy_above_the_nearest_pair_eV": {"r2SCAN": 0.3}}, {"sites_apart_Å": 4.36, "energy_above_the_nearest_pair_eV": {"r2SCAN": 0.31}}]}}, "stable_charges_in_HSE06": [0, -1], "charge_transition_levels": [{"transition": "(0/-1)", "above_valence_band_eV": {"HSE06": 0.71, "r2SCAN": 0.41, "r2SCAN_in_the_large_cell": 0.41}, "below_conduction_band_in_HSE06_eV": 2.43}], "levels_at_or_just_beyond_an_edge_in_HSE06": [{"transition": "(+1/0)", "above_valence_band_eV": {"HSE06": -0.09, "r2SCAN": -0.22, "r2SCAN_in_the_large_cell": -0.11}, "below_conduction_band_in_HSE06_eV": 3.23}], "parts_alone": {"Be_Si": {"stable_charges_in_HSE06": [0, -1, -2], "charge_transition_levels": [{"transition": "(0/-1)", "above_valence_band_eV": {"HSE06": 0.35, "r2SCAN": 0.15, "r2SCAN_in_the_large_cell": 0.17}, "below_conduction_band_in_HSE06_eV": 2.79}, {"transition": "(-1/-2)", "above_valence_band_eV": {"HSE06": 1.13, "r2SCAN": 0.82, "r2SCAN_in_the_large_cell": 0.81}, "below_conduction_band_in_HSE06_eV": 2.01}]}, "P_Si": {"stable_charges_in_HSE06": [1], "charge_transition_levels": []}}, "states": [{"method": "HSE06, with r²SCAN's change to the finer mesh in its energy", "charge": 1, "stable_for_fermi_levels_eV": null, "net_spin_μB": 0, "structure": "One P lies on a 4-fold site of Si, with 4 C at 1.78 to 1.83 Å. One Be lies 0.34 Å from a 4-fold site of Si, with 3 C at 1.79 to 1.83 Å. Those two atoms are 2.89 Å apart.", "energy_eV": {"HSE06": 427.137}, "of_which_Kumagai_Oba_correction_eV": 0.075}, {"method": "HSE06, with r²SCAN's change to the finer mesh in its energy", "charge": 0, "stable_for_fermi_levels_eV": [0.0, 0.71], "net_spin_μB": 1, "structure": "One P lies on a 4-fold site of Si, with 4 C at 1.78 to 1.83 Å. One Be lies on a 4-fold site of Si, with 4 C at 1.81 to 2.29 Å. Those two atoms are 2.94 Å apart. Its largest moments, in μB, are 0.57 on C.", "energy_eV": {"HSE06": 427.046}, "of_which_Kumagai_Oba_correction_eV": 0, "nearest_atoms": ["P 0.75 -0.32 1.22", "Be -0.75 0.32 -1.22", "C -0.70 0.51 0.64", "C 0.77 -0.33 -1.94", "C -2.30 -0.33 -1.92", "C 2.26 0.52 0.62", "C 0.78 -2.05 0.62", "C 0.78 -0.34 3.05", "C -0.76 2.48 -1.98"], "next_state_found": {"method": "HSE06, with r²SCAN's change to the finer mesh in its energy", "higher_by_eV": {"HSE06": 0.05}, "net_spin_μB": 1, "structure": "One Be lies on a 4-fold site of Si, with 4 C at 1.82 to 2.25 Å. One P lies on a 4-fold site of Si, with 4 C at 1.78 to 1.84 Å. Those two atoms are 3.05 Å apart. Its largest moments, in μB, are 0.56 on C."}}, {"method": "HSE06, with r²SCAN's change to the finer mesh in its energy", "charge": -1, "stable_for_fermi_levels_eV": [0.71, 3.14], "net_spin_μB": 0, "structure": "One P lies on a 4-fold site of Si, with 4 C at 1.76 to 1.84 Å. One Be lies on a 4-fold site of Si, with 4 C at 1.87 to 1.97 Å. Those two atoms are 3.06 Å apart.", "energy_eV": {"HSE06": 427.761}, "of_which_Kumagai_Oba_correction_eV": 0.228, "nearest_atoms": ["P 0.75 -0.43 1.26", "Be -0.75 0.43 -1.26", "C -0.70 0.40 0.70", "C 2.26 0.40 0.67", "C 0.78 -2.16 0.67", "C 0.79 -0.46 3.11", "C 0.78 -0.45 -1.89", "C -0.76 2.22 -1.87", "C -2.30 -0.46 -1.87"], "next_state_found": {"method": "HSE06, with r²SCAN's change to the finer mesh in its energy", "higher_by_eV": {"HSE06": 0.03}, "net_spin_μB": 0, "structure": "One Be lies on a 4-fold site of Si, with 4 C at 1.88 to 1.96 Å. One P lies on a 4-fold site of Si, with 4 C at 1.76 to 1.84 Å. Those two atoms are 3.06 Å apart."}}], "search": {"charges_tried": [-3, -2, -1, 0, 1, 2, 3], "r2SCAN_relaxations_in_the_small_cell": 366, "r2SCAN_relaxations_in_the_main_cell": 39, "HSE06_relaxations": 17}, "host_crystal": {"lattice": "relaxed in r²SCAN", "primitive_cell_Å": ["3.0775 0.0000 0.0000", "-1.5388 2.6652 0.0000", "0.0000 0.0000 10.0765"], "atoms_Å": ["Si 0.0000 0.0000 10.0762", "Si 0.0000 0.0000 5.0380", "Si 0.0000 1.7768 2.5194", "Si 1.5388 0.8884 7.5577", "C 0.0000 0.0000 1.8885", "C 0.0000 0.0000 6.9268", "C 0.0000 1.7768 4.4143", "C 1.5388 0.8884 9.4526"], "static_permittivity_in_r2SCAN_xx_yy_zz": [9.7, 9.7, 10.4], "supercells": {"small": {"atoms": 96, "nearest_image_Å": 10.7}, "main": {"atoms": 160, "nearest_image_Å": 12.3, "matrix": [[0, 4, 0], [2, -1, -1], [-5, -2, 0]], "k_point": [0.188, 0.145, 0.25]}, "large": {"atoms": 320, "nearest_image_Å": 15.9}}}, "notes_on_the_results": {"notes_with_values_in_HSE06_unless_they_name_another_method": ["Be_Si–P_Si(+1) has another spin within 0.1 eV, so its spin is undecided.", "Be_Si(0) has another spin within 0.1 eV, so its spin is undecided."]}, "run_times": ["search of many r²SCAN relaxations, four at a time, in the small cell, 11 runs (96 atoms): 489 to 1,319 s each on 16 vCPUs (AMD EPYC).", "r²SCAN relaxation, in the main cell, 43 runs: 28 to 212 s each on 8 vCPUs (AMD EPYC, Intel Xeon).", "HSE06 band edges, in the primitive cell (8 atoms): 8 s on 32 vCPUs (AMD EPYC).", "r²SCAN band edges, in the primitive cell, 2 runs (8 atoms): 6 to 10 s each on 32 vCPUs (AMD EPYC).", "HSE06 relaxation, in the main cell, 18 runs: 5 to 13 s each on one H100.", "r²SCAN single point, in the main cell on 2×2×2 k-points, 27 runs: 24 to 91 s each on 16 vCPUs (AMD EPYC).", "r²SCAN single point, in the main cell, 9 runs: 22 to 51 s each on 8 vCPUs (AMD EPYC).", "r²SCAN relaxation, in the large cell: 31 s on 32 vCPUs (AMD EPYC).", "r²SCAN relaxation, in the large cell, 3 runs: 5 to 7 s each on one H100."]}